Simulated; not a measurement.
{"formula": "La2O2(SO4)", "space_group": "C2/c", "property": "sound speeds, the Debye temperature, and rough estimates of the thermal conductivity", "method": {"name": "Christoffel's equation for sound, starting from the crystal as relaxed in revPBE+D3", "program": "dft", "run_in": "revPBE+D3", "by_quantity": ["Debye temperature, longitudinal speed of sound, transverse speed of sound: revPBE+D3, from the elastic constants"], "in_general": "The elastic constants, from strained cells in the ground state's own method, give the speeds and the Debye temperature. Cahill's model gives the conductivity of a glass, and Slack's formula a rough one for the crystal, with no scattering calculated and the anharmonicity guessed from Poisson's ratio. In our test on 51 measured crystals, with r²SCAN's elastic constants, Slack's was typically off by a factor of 2.6, either way. The ground state's own program gives the stresses. Our own scripts fit the elastic constants to them, and apply the published formulas."}, "structure": {"cell": {"a": 14.378, "b": 4.294, "c": 8.401, "beta": 107.14}, "sites": [["La", "8f", 0.1676, 0.0057, 0.0837], ["S", "4e", 0, 0.4425, 0.25], ["O", "8f", 0.0009, 0.2376, 0.3954], ["O", "8f", 0.0899, 0.3641, 0.7938], ["O", "8f", 0.2471, 0.4861, 0.6236]], "relaxed_in": "revPBE+D3", "starting_structure": "a calculated one from the Materials Project"}, "values": {"longitudinal_sound_speed_of_a_polycrystal_in_km/s": 5.4, "shear_sound_speed_of_a_polycrystal_in_km/s": 2.73, "Debye_mean_of_the_sound_speeds_in_km/s": 3.04, "highest_sound_speed_in_any_direction_in_km/s": 5.68, "lowest_sound_speed_in_any_direction_in_km/s": 2.37, "acoustic_impedance_of_a_polycrystal_in_MRayl": 29.3, "Debye_temperature_from_the_elastic_constants_in_K": 378, "least_lattice_thermal_conductivity_at_300_K_by_Cahill's_model_in_W/(m_K)": 0.93, "lattice_thermal_conductivity_at_300_K_by_Slack's_formula_in_W/(m_K)": 2.2}, "notes_on_the_results": {"notes": ["Sound, from the elastic constants by the DFT code's revPBE+D3: in a polycrystal 5.40 km/s lengthwise and 2.73 in shear, from a bulk modulus of 104 GPa, a shear modulus of 40.4 GPa and a density of 5.44 g/cm³. Its acoustic impedance is 29.3 MRayl.", "The three waves' speeds in km/s are 5.29, 2.71 and 2.43 along a; 5.35, 3.38 and 2.38 along b; 5.33, 3.38 and 2.88 along c. Over all directions they range from 2.37 to 5.68.", "Debye temperature: 378 K, from a mean speed of 3.04 km/s, which is over the single crystal's directions and weights the slowest waves most.", "Cahill's model gives 0.93 W/(m K) at 300 K for the conductivity that its lattice would have as a glass, which is roughly the least that it could have.", "Slack's formula gives 2.2 W/(m K) at 300 K, for 18 atoms in the primitive cell and a Grüneisen parameter of 1.97, which is only guessed from Poisson's ratio, 0.33. No scattering of phonons was calculated."]}, "run_times": {"this_calculation": ["revPBE+D3 relaxation in a fixed cell for the elastic constants, 9 runs (18 atoms, 80 k-points): from 7 s (5 steps) to 22 s (6 steps) on 16 vCPUs, summing to 2.0 min."]}}